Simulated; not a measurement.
{"material": "amorphous In₈₇Zn₇Sn₆ oxide", "family": "amorphous oxide semiconductors", "design": {"base": "In", "second": "Zn", "second_percent": 7, "third": "Sn", "third_percent": 6, "fourth": null, "fourth_percent": 0}, "nominal_atomic_percent": {"In": 34.87, "O": 59.92, "Sn": 2.4, "Zn": 2.81}, "method": "One cell of this glass, which learned potentials quenched from the melt and DFT then relaxed. One cell's values scatter about the glass's. Springs kept the hot anions from pairing. So fast a quench leaves more disorder than a real glass has, and the composition may really crystallise or unmix. VASP then calculated the cells in r²SCAN+rVV10 at one k-point, without spin. A cell counts as relaxed if no force is over 0.15 eV/Å. A learned potential proposes how the ions follow a strain or a field, and directions in which it slides are pinned. That can leave one cell's modulus a fifth too high. The moduli are Voigt's averages, an upper bound. Neighbours are counted within 1.32 times the cation's usual distance to its three nearest anions, and their means are over the cations. The mean bond length averages each kind of bond's median. The formation energy is from the elements' crystals and molecules, whose runs had their own cutoff and k-meshes, with no correction. The electrons' responses are plain r²SCAN's. The spectrum is of independent electrons on a finer mesh, with the empty bands raised by HSE06's shift. Tauc's line is fitted where α is 30,000 to 200,000 per cm, and no gap is given where it ends well below the cells' lowest transitions. The index is at 633 nm, from ε∞ in a finite field, with that spectrum's dispersion.", "check_against_measurements": {"summary": "Against measurements on dense films and bulk glasses of oxides and oxynitrides, this method's mean error, and its root-mean-square error in a change, were: density 1% low and 5% (45 cases); Young's modulus 18% low and 21% (29 cases); index 1% high and 3% (34 cases); dielectric constant κ 3% low and 37% (76 cases); Tauc gap 13% low and 23% (31 cases, and 1 with no value). Over amorphous materials of all sorts, they were 1% high and 2% for 50 bond lengths, and 1% high and 13% for 53 coordination numbers. No formation energy or thermal conductivity was compared.", "properties": {"density": {"bar": "met", "least_change_taken_as_resolved": "12%"}, "Young's modulus": {"bar": "missed, with an error in a change of 21% (23% among films), against a bar of 11% and 64% for predicting no change", "least_change_taken_as_resolved": "26%"}, "refractive index": {"bar": "missed, with an error in a change of 4.1% among films, against a bar of 3.5% and 19% for predicting no change", "least_change_taken_as_resolved": "7%"}, "dielectric constant κ": {"bar": "missed, with an error in a change of 37% (45% among films), against a bar of 15% and 90% for predicting no change", "least_change_taken_as_resolved": "57%"}, "mean bond length": {"bar": "missed, with an error in a change of 2.7% among films, against a bar of 2% and 22% for predicting no change", "least_change_taken_as_resolved": "4%"}, "mean coordination number": {"bar": "missed, with an error in a change of 13% (15% among films), against a bar of 10% and 69% for predicting no change", "least_change_taken_as_resolved": "17%"}}}, "atoms_in_the_cell": {"In": 36, "O": 61, "Sn": 2, "Zn": 3}, "density_g_per_cm3": 6.855, "youngs_modulus_gpa": 102.315, "mean_coordination": 5.707, "mean_bond_length_angstrom": 2.152, "formation_energy_ev_per_atom": -1.784, "bulk_modulus_gpa": 112.172, "shear_modulus_gpa": 37.951, "failures": [], "structure_from_the_learned_potential": {"cubic_cell_side_angstrom": 11.053, "positions_angstrom": {"In": [[7.83, 8.75, 3.215], [3.471, 10.549, 1.547], [9.408, 8.327, 9.469], [2.115, 6.837, 4.608], [10.058, 8.996, 6.22], [2.398, 4.701, 1.857], [5.513, 4.357, 2.377], [1.797, 3.102, 9.422], [9.397, 0.821, 4.305], [0.953, 10.739, 9.804], [6.576, 0.817, 2.699], [6.41, 10.278, 10.894], [4.403, 9.231, 4.705], [8.839, 3.438, 2.502], [4.441, 7.467, 2.036], [7.599, 5.459, 8.226], [5.506, 6.222, 5.05], [4.012, 0.264, 7.565], [3.394, 1.498, 4.114], [9.376, 10.732, 0.831], [7.938, 2.678, 10.566], [0.826, 0.689, 6.723], [6.423, 3.173, 5.229], [0.123, 5.887, 7.887], [1.017, 1.79, 1.617], [0.416, 3.722, 4.403], [4.446, 2.065, 10.809], [10.103, 6.457, 2.866], [9.528, 3.005, 7.391], [1.013, 7.732, 0.34], [6.399, 8.406, 7.898], [7.007, 0.037, 6.235], [3.504, 5.805, 7.359], [5.499, 3.075, 8.045], [3.705, 8.922, 9.765], [7.794, 5.949, 0.436]], "O": [[10.059, 7.585, 7.668], [1.206, 3.66, 0.419], [4.0, 5.649, 3.172], [8.494, 7.35, 1.78], [5.831, 7.954, 3.689], [4.599, 10.918, 3.448], [2.603, 10.078, 8.461], [2.151, 2.926, 3.194], [1.621, 5.714, 6.427], [9.598, 4.791, 4.125], [2.882, 6.521, 0.621], [3.853, 7.29, 5.773], [8.804, 1.143, 6.373], [7.569, 7.283, 9.472], [1.101, 1.394, 8.625], [9.908, 10.235, 2.833], [4.759, 9.04, 0.652], [9.794, 4.968, 1.343], [0.033, 4.038, 8.812], [6.218, 1.919, 9.732], [2.209, 9.438, 0.087], [2.761, 0.6, 5.863], [3.73, 2.133, 8.748], [10.927, 10.703, 5.144], [9.098, 7.706, 4.597], [8.314, 10.2, 10.032], [0.793, 8.351, 5.073], [10.532, 2.243, 3.107], [6.855, 6.743, 6.645], [2.983, 8.5, 3.31], [1.1, 5.473, 3.38], [8.307, 1.576, 1.265], [2.704, 1.15, 0.407], [7.191, 4.003, 1.256], [7.328, 3.584, 7.103], [5.15, 2.575, 3.543], [5.525, 1.516, 6.479], [1.827, 0.057, 2.852], [7.418, 10.093, 1.655], [6.789, 4.951, 4.092], [7.785, 2.202, 3.9], [5.671, 6.247, 0.787], [5.327, 0.662, 0.997], [4.148, 3.96, 0.681], [10.738, 10.306, 7.92], [5.776, 4.796, 9.233], [8.08, 9.583, 7.249], [10.664, 9.243, 10.784], [11.009, 6.583, 10.037], [9.377, 5.113, 6.99], [7.507, 10.602, 4.28], [10.961, 0.838, 0.203], [0.463, 7.918, 2.316], [9.1, 1.891, 9.065], [4.391, 7.16, 8.904], [5.271, 9.778, 6.48], [4.776, 4.492, 6.326], [8.542, 4.657, 9.977], [2.895, 4.9, 9.159], [5.439, 9.953, 9.074], [0.13, 2.609, 6.079]], "Sn": [[4.361, 5.617, 10.39], [0.672, 9.583, 3.492]], "Zn": [[10.586, 4.694, 10.642], [9.026, 0.116, 8.398], [8.615, 5.968, 5.417]]}}, "structure_relaxed_by_dft": {"cubic_cell_side_angstrom": 11.032, "positions_angstrom": {"In": [[7.795, 8.736, 3.213], [3.464, 10.534, 1.56], [9.372, 8.41, 9.364], [2.111, 6.818, 4.583], [9.993, 8.945, 6.176], [2.411, 4.692, 1.85], [5.539, 4.374, 2.373], [1.795, 3.078, 9.406], [9.406, 0.844, 4.323], [0.937, 10.711, 9.812], [6.579, 0.827, 2.704], [6.386, 10.31, 10.866], [4.362, 9.237, 4.711], [8.857, 3.432, 2.482], [4.439, 7.469, 2.025], [7.609, 5.464, 8.199], [5.475, 6.219, 5.042], [4.008, 0.247, 7.58], [3.421, 1.518, 4.14], [9.347, 10.713, 0.838], [7.914, 2.699, 10.55], [0.831, 0.634, 6.728], [6.429, 3.168, 5.224], [0.117, 5.868, 7.849], [1.026, 1.794, 1.621], [0.451, 3.73, 4.422], [4.438, 2.076, 10.799], [10.085, 6.445, 2.858], [9.522, 2.998, 7.383], [0.991, 7.707, 0.325], [6.337, 8.372, 7.904], [6.984, 0.013, 6.236], [3.471, 5.774, 7.334], [5.486, 3.069, 8.033], [3.679, 8.897, 9.764], [7.796, 5.974, 0.395]], "O": [[10.012, 7.541, 7.625], [1.224, 3.65, 0.415], [4.011, 5.652, 3.182], [8.448, 7.317, 1.809], [5.799, 7.958, 3.696], [4.603, 10.915, 3.457], [2.568, 10.036, 8.443], [2.181, 2.932, 3.202], [1.6, 5.634, 6.367], [9.606, 4.764, 4.096], [2.893, 6.515, 0.616], [3.817, 7.284, 5.777], [8.776, 1.125, 6.399], [7.56, 7.289, 9.464], [1.094, 1.369, 8.609], [9.894, 10.223, 2.838], [4.756, 9.04, 0.648], [9.8, 4.974, 1.322], [0.054, 4.013, 8.762], [6.21, 1.895, 9.714], [2.188, 9.417, 0.111], [2.772, 0.56, 5.855], [3.722, 2.119, 8.733], [10.902, 10.658, 5.151], [9.057, 7.677, 4.584], [8.279, 10.227, 10.011], [0.773, 8.312, 5.052], [10.543, 2.251, 3.107], [6.809, 6.726, 6.64], [2.963, 8.511, 3.289], [1.106, 5.465, 3.348], [8.284, 1.581, 1.272], [2.693, 1.14, 0.386], [7.205, 4.019, 1.244], [7.314, 3.572, 7.101], [5.169, 2.589, 3.529], [5.506, 1.509, 6.457], [1.823, 0.071, 2.857], [7.39, 10.073, 1.65], [6.812, 4.968, 4.112], [7.799, 2.215, 3.905], [5.679, 6.25, 0.788], [5.311, 0.687, 1.015], [4.162, 3.962, 0.691], [10.683, 10.234, 7.951], [5.795, 4.779, 9.235], [8.043, 9.532, 7.263], [10.608, 9.207, 10.781], [0.014, 6.556, 9.967], [9.362, 5.087, 6.938], [7.51, 10.589, 4.285], [10.941, 0.83, 0.224], [0.455, 7.906, 2.301], [9.097, 1.917, 9.073], [4.39, 7.151, 8.881], [5.251, 9.745, 6.484], [4.753, 4.465, 6.303], [8.55, 4.666, 9.937], [2.916, 4.872, 9.14], [5.39, 9.965, 9.06], [0.109, 2.54, 6.034]], "Sn": [[4.371, 5.612, 10.37], [0.68, 9.564, 3.477]], "Zn": [[10.588, 4.692, 10.599], [8.999, 0.159, 8.371], [8.548, 5.904, 5.36]]}}, "run_times": ["melt and quench on the learned potential PET-MAD-S 1.6 (with VASP's single points, to correct its pressure), 6 runs (97 to 102 atoms): 2,166 to 5,835 s each on 16 vCPUs (AMD EPYC, Intel Xeon).", "r²SCAN+rVV10 relaxation in VASP, 6 runs (97 to 102 atoms): 1,047 to 3,456 s each on 16 vCPUs (AMD EPYC, Intel Xeon).", "r²SCAN response to a field in VASP, 4 runs (97 to 98 atoms): 1,477 to 3,478 s each on 16 vCPUs (AMD EPYC, Intel Xeon).", "r²SCAN+rVV10 force constants in VASP, 4 runs (97 to 98 atoms): 1,525 to 3,506 s each on 16 vCPUs (AMD EPYC, Intel Xeon).", "r²SCAN+rVV10 elastic constants in VASP, 6 runs (97 to 102 atoms): 2,258 to 5,278 s each on 16 vCPUs (AMD EPYC, Intel Xeon).", "HSE06 levels in VASP, 4 runs (97 to 98 atoms): 327 to 419 s each on 16 vCPUs (AMD EPYC).", "r²SCAN optical spectrum in VASP, 4 runs (97 to 98 atoms): 1,422 to 4,050 s each on 16 vCPUs (AMD EPYC)."]}